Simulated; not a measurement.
{"formula": "C14H10FNO2", "space_group": "P-1", "property": "orbital make-up of the electronic states", "method": {"name": "r²SCAN+rVV10, with Löwdin's projections of the states", "program": "our DFT code", "known_error": "In our tests on 61 crystals, our DFT code and VASP agreed within 0.05 eV on a centre and 1 point on a share nine times in ten, but another choice of orbitals often changes a share by 10 to 60% of itself, and typically moves a centre by 0.1 eV, or by 0.3 for an early metal's d and 0.7 for a metal's p."}, "notes": ["Our DFT code projects the states on free atoms' orbitals, made orthogonal by Löwdin's method, and our own script averages over energy, so counts and shares are approximate.", "A shell's centre is the mean energy of the middle 80% of its filled states, over all its element's atoms, and its marks are the means around their 10% and 90% points. Its count includes its share of the bonds, so a formally empty shell has one too.", "Energies are from the valence-band top, and states are counted down to −12 eV. A shell may have gaps between its marks, so its centre is a mean and needn't be a level. Weight in a distant band can pull a mark far out, and the centre too.", "The shares of the highest filled and the lowest empty state are means over any states that are degenerate with them. Those within 0.3 eV can differ, since a flatter band nearby can outweigh that state.", "The rest of the states lies in shells that aren't named, such as most elements' outer s, or in no orbital, as between the atoms.", "The remaining notes are on the crystal's structure and ground state.", "In a crystal of molecules, the gap in r²SCAN+rVV10 was typically 35 to 45% narrower than by G₀W₀ in our tests."], "caution": "Some of these results are doubtful; see the notes after them.", "structure": {"cell": {"a": 6.868, "b": 7.901, "c": 9.856, "alpha": 90.2, "beta": 83.18, "gamma": 74.99}, "sites": [["C", "2i", 0.0514, 0.2145, 0.4885], ["C", "2i", 0.0844, 0.3311, 0.3883], ["C", "2i", 0.1801, 0.5762, 0.1847], ["C", "2i", 0.1964, 0.1462, 0.5746], ["C", "2i", 0.2135, 0.8977, 0.1779], ["C", "2i", 0.2183, 0.737, 0.1192], ["C", "2i", 0.239, 0.0305, 0.0907], ["C", "2i", 0.2507, 0.5285, 0.9466], ["C", "2i", 0.2524, 0.7094, 0.9785], ["C", "2i", 0.2666, 0.3814, 0.3719], ["C", "2i", 0.2702, 1.0036, 0.9487], ["C", "2i", 0.2793, 0.841, 0.8906], ["C", "2i", 0.3799, 0.1923, 0.5584], ["C", "2i", 0.4119, 0.3043, 0.4568], ["H", "2i", 0.034, 0.6152, 0.6751], ["H", "2i", 0.0206, 0.5965, 0.2258], ["H", "2i", 0.0918, 0.8206, 0.5007], ["H", "2i", 0.1684, 0.0569, 0.6532], ["H", "2i", 0.1875, 0.9219, 0.2877], ["H", "2i", 0.2343, 0.1582, 0.1331], ["H", "2i", 0.2885, 0.1117, 0.8851], ["H", "2i", 0.3043, 0.816, 0.7808], ["H", "2i", 0.4539, 0.5146, 0.2652], ["H", "2i", 0.4979, 0.1415, 0.6225], ["O", "2i", 0.208, 0.451, 0.0638], ["O", "2i", 0.2834, 0.4504, 0.8361], ["N", "2i", 0.3081, 0.5054, 0.2819], ["F", "2i", 0.4067, 0.655, 0.5638]], "relaxed_in": "r²SCAN+rVV10", "starting_structure": "a measured one from the Crystallography Open Database"}, "values": {"filled_shells": {"C 2p": {"electrons_per_atom": 2.7, "centre_eV": -5.38, "lower_mark_eV": -10.1, "upper_mark_eV": -1.4}, "H 1s": {"electrons_per_atom": 0.7, "centre_eV": -6.26, "lower_mark_eV": -10.2, "upper_mark_eV": -3.6}, "O 2p": {"electrons_per_atom": 4.5, "centre_eV": -4.49, "lower_mark_eV": -8.7, "upper_mark_eV": -1.8}, "N 2p": {"electrons_per_atom": 3.7, "centre_eV": -5.57, "lower_mark_eV": -10.1, "upper_mark_eV": -0.3}, "F 2p": {"electrons_per_atom": 5.3, "centre_eV": -6.35, "lower_mark_eV": -9.5, "upper_mark_eV": -3.6}}, "shares_within_0.3_eV_of_the_valence_band_top_percent": {"C 2p": 60, "N 2p": 29, "O 2p": 4, "F 2p": 3, "H 1s": 1, "the rest": 2}, "shares_within_0.3_eV_of_the_conduction_band_bottom_percent": {"C 2p": 77, "O 2p": 17, "H 1s": 1, "the rest": 4}, "shares_of_the_highest_filled_state_percent": {"C 2p": 58, "N 2p": 31, "O 2p": 5, "F 2p": 4, "H 1s": 1, "the rest": 2}, "shares_of_the_lowest_empty_state_percent": {"C 2p": 78, "O 2p": 15, "H 1s": 2, "the rest": 5}}, "ground_state": {"method": "r²SCAN+rVV10", "program": "our DFT code", "energy_above_hull_meV_per_atom": 246, "magnetic_order": "none"}, "notes_on_the_results": {"notes": ["What a shell has below the lowest energy that is counted, as in the 2s bands of N, O and F, is left out, so its count can be short. That limit may run through a band here, so the marks and centres of C 2p, H 1s and N 2p may depend on it.", "The remaining notes are on the crystal's structure and ground state.", "Its volume ends 7% smaller than in the measured structure from which it began. The calculation leaves out thermal and zero-point expansion."]}, "run_times": {"this_property": ["Our DFT code, r²SCAN+rVV10 single point with density of states (56 atoms, 48 k-points, 432-point k-mesh for the density of states): 3.0 min on 16 vCPUs (Intel Xeon)."]}}